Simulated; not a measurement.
{"formula": "Zr7Pt3", "space_group": "P6_3mc", "property": "plasma frequency and Fermi velocity", "method": {"name": "r²SCAN", "program": "The DFT code and BoltzTraP2 26.3.1", "known_error": "In our tests on 28 metals, its plasma frequencies missed the measured ones by 13% in the median and were mostly too high, most of all in the magnets Fe and FeSn, at 1.7 and 2.6 times the measured."}, "notes": ["BoltzTraP2 interpolated the bands from 288 irreducible k-points. The sums over the Fermi surface are at 300 K, without spin–orbit coupling. The plasma frequency is Drude's, unscreened. All electrons are taken to have one mean free path λ, which isn't calculated. Correlations that make electrons heavier are left out."], "structure": {"cell": {"a": 9.257, "c": 5.831}, "sites": [["Zr", "2b", "1/3", "2/3", 0], ["Zr", "6c", 0.1362, 0.8638, 0.1606], ["Zr", "6c", 0.4582, 0.5418, 0.4498], ["Pt", "6c", 0.1882, 0.8118, 0.7205]], "relaxed_in": "r²SCAN", "starting_structure": "a calculated one from the Alexandria database"}, "values": {"plasma_frequency_eV": 1.45, "rms_fermi_velocity_1e5_m_per_s": 1.19, "resistivity_times_mean_free_path_1e-16_ohm_m2": 31.4, "lowest_plasma_frequency_eV": 1.37, "highest_plasma_frequency_eV": 1.59, "resistivity_times_mean_free_path_along_best_axis_1e-16_ohm_m2": 28.1, "resistivity_times_mean_free_path_along_worst_axis_1e-16_ohm_m2": 33.3}, "ground_state": {"method": "r²SCAN", "program": "dft", "energy_above_hull_meV_per_atom": 6, "magnetic_order": "none"}, "notes_on_the_results": {"notes": ["The plasma frequency is 1.37 eV in the ab plane and 1.59 along c, with a root mean square of 1.45. On their own k-mesh, these sums have 1.22 states per eV and atom at the Fermi level.", "The resistivity times λ is 33.3 × 10⁻¹⁶ Ω m² in the ab plane and 28.1 along c, with a harmonic mean of 31.4."]}, "run_times": {"this_property": ["r²SCAN single point with band energies, 7 runs (20 atoms, 175 k-points): from 21 s (bands at 48 k-points) to 3.0 min (bands at 320 k-points) on 16 vCPUs (Intel Xeon), summing to 11 min.", "BoltzTraP2, band interpolation and Boltzmann transport, 4 runs (20 atoms, 14 bands): from 2 s (25 irreducible k-points) to 4 s (288 irreducible k-points) on 4 vCPUs (AMD EPYC), summing to 11 s.", "Together these used 3.0 vCPU-hours."]}}